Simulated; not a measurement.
{"formula": "Zr6CrAl2", "space_group": "P-62m", "property": "electric field gradients and quadrupole couplings", "method": {"name": "r²SCAN", "program": "dft", "known_error": "In our tests on 74 crystals, none a known magnet or with a U, 83 quadrupole couplings lay typically 10% from the measured ones, but small ones can be far off, and in four salts with nearly degenerate d orbitals Fe's Mössbauer splittings were mostly 1.6 to 3 times too large."}, "notes": ["The gradients are for atoms at rest. Vzz is the tensor's principal value of largest size. A coupling is the size of eQVzz/h, for the isotope's tabulated quadrupole moment Q (Stone, IAEA, INDC(NDS)-0833, 2021). A site's number counts its element's sites in the structure's order.", "The remaining notes are on the crystal's structure and ground state.", "r²SCAN puts the magnetic metals Cr, Fe and Co too low in energy beside many of their compounds, so one that has been made can seem unstable, most of all where that element is among its competing phases.", "r²SCAN can give a metal moments that are too large, or that the real one lacks, and can choose the wrong order."], "caution": "Some of these results are doubtful; see the notes after them.", "structure": {"cell": {"a": 7.978, "c": 3.423}, "sites": [["Zr", "3f", 0.3921, 0, 0], ["Zr", "3g", 0.7374, 0, 0.5], ["Cr", "1a", 0, 0, 0], ["Al", "2d", "1/3", "2/3", 0.5]], "relaxed_in": "r²SCAN", "starting_structure": "a calculated one from the Alexandria database"}, "values": {"sites": {"Zr1": {"Vzz_1e21_V_per_m2": -8.64, "asymmetry": 0.41, "isotope": "91Zr", "quadrupole_coupling_size_MHz": 36.8, "highest_NQR_line_MHz": 10.7}, "Zr2": {"Vzz_1e21_V_per_m2": -2.21, "asymmetry": 1.0, "isotope": "91Zr", "quadrupole_coupling_size_MHz": 9.4, "highest_NQR_line_MHz": 2.49}, "Cr": {"Vzz_1e21_V_per_m2": 4.57, "asymmetry": 0.11, "isotope": "53Cr", "quadrupole_coupling_size_MHz": 16.6, "highest_NQR_line_MHz": 8.3}, "Al": {"Vzz_1e21_V_per_m2": 3.2, "asymmetry": 0.02, "Vzz_axis": "along c", "isotope": "27Al", "quadrupole_coupling_size_MHz": 11.3, "highest_NQR_line_MHz": 3.4}}}, "ground_state": {"method": "r²SCAN", "program": "dft", "energy_above_hull_meV_per_atom": 80, "magnetic_order": "antiferromagnetic"}, "notes_on_the_results": {"notes": ["By Löwdin's projections, Al's p orbital along the axis of Vzz holds 0.72 electrons, and the two across it 0.93 each on average. These counts move charge from anions to cations, so they compare only between sites with like neighbours, and to about 0.03 electron. In our tests such counts followed large changes of a gradient, but not always those of about 10%.", "At Zr1, Zr2 and Cr, a coarser mesh of k-points may change the gradient by up to a quarter, or by 0.04 × 10²¹ V/m² where it is small.", "The gradients are those of the magnetic state, whose order, uneven filling of the orbitals or slight distortion can give a site a gradient or an asymmetry that the structure's symmetry forbids. Where it makes a site's atoms differ, the largest is given. Vzz runs from −8.64 to −8.07 at Zr1 and from −2.21 to +2.03 at Zr2. An NQR line leaves out the hyperfine field of that order, which would split it.", "Where the asymmetry is near 1, Vzz's sign and axis say little."]}, "run_times": {"this_property": ["r²SCAN single point with electric field gradients, 2 runs (18 atoms, spin-polarised): 62 s (240 k-points) and 2.1 min (576 k-points) on 16 vCPUs (Intel Xeon).", "r²SCAN single point (18 atoms, 240 k-points, spin-polarised): 76 s on 16 vCPUs (Intel Xeon).", "Together these used 70 vCPU-minutes."]}}